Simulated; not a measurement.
{"formula": "LaCrAsO", "space_group": "P4/nmm", "property": "phonon-limited electrical resistivity", "method": {"name": "Harmonic phonons and their coupling to each spin's electrons by linear response in PBEsol, without spin–orbit coupling, and then the Boltzmann equation with the spins held in the ground state's order, whose result our own script scales to the converged plasma energies", "program": "dft", "known_error": "It leaves out magnons and disorder of the spins, and in our tests it gave 0.24 to 0.79 times the measured resistivities of seven magnets that are ordered at 300 K, and Fe's current a polarisation of 21%, against 77% measured in a film (arXiv:2412.20531)."}, "notes": ["The mesh of phonons stands for a supercell 12 Å wide.", "Magnons and disorder of the spins are left out. They add to the resistivity and mix the two spins' currents, the more so the nearer the ordering temperature is, which isn't calculated here.", "A magnet's phonons are interpolated plainly, with no correction from the mesh for the Fermi surface, which can put λ a fifth or more off.", "These numbers are for spins that are held in order, which can itself make directions differ. If the real crystal orders only below 300 K, or not at all, then at 300 K its current isn't polarised, and any disordered moments may scatter more than the phonons do.", "It's in PBEsol since the DFT code's linear response in r²SCAN doesn't take magnets.", "The remaining notes are on the crystal's structure and ground state.", "r²SCAN can give a metal moments that are too large, or that the real one lacks, and can choose the wrong order."], "caution": "Some of these results are doubtful; see the notes after them.", "values": {"resistivity_300K_microohm_cm": 91, "resistivity_by_axis_300K_microohm_cm": {"a": 61, "c": 2900}, "current_weighted_mean_free_path_300K_nm": 2.8, "size_of_the_currents_spin_polarisation_percent": 0, "carriers_by_spin": {"each": {"plasma_energy_eV": 1.8, "states_at_fermi_level_per_eV_per_atom": 0.24, "electron_phonon_coupling_lambda": 0.53, "transport_electron_phonon_coupling": 0.52}}}, "measured": ["Measured: resistivity 3800 μΩ cm (polycrystal, 300 K, four-probe)."], "structure": {"origin_choice": 2, "cell": {"a": 4.076, "c": 9.102}, "sites": [["La", "2c", 0.25, 0.25, 0.3657], ["Cr", "2a", 0.75, 0.25, 0], ["As", "2c", 0.25, 0.25, 0.8349], ["O", "2b", 0.75, 0.25, 0.5]], "relaxed_in": "r²SCAN", "starting_structure": "a measured one from the Crystallography Open Database"}, "ground_state": {"method": "r²SCAN", "program": "dft", "energy_above_hull_meV_per_atom": 0, "magnetic_order": "antiferromagnetic"}, "notes_on_the_results": {"notes": ["The values aren't for the structure given, but for the one to which it relaxes again in PBEsol, where its volume is 6.5% smaller. The moments within its atoms' spheres are 30% below the ground state's.", "The resistivity that is given without an axis is the inverse of the conductivity's mean over directions, any mean free path is a mean too, and each plasma energy a root mean square. The mean free path is so short that a real crystal's resistivity would begin to saturate.", "The two spins conduct alike along every direction, so the current isn't polarised.", "Any mean free path isn't scaled to the converged plasma energies, and its convergence wasn't checked. With an eighth of the points on the mesh for the Fermi surface, the resistivity differs by up to 10%. For any spin that carries much of the current, the full mesh's density of states is within 3% of the converged one. The phonons' own mesh wasn't refined. The phonons were calculated directly at none of the wavevectors that would double the magnetic cell, so an instability there could be missed."]}, "run_times": {"this_property": ["PBEsol single point (16 atoms, 32 k-points, spin-polarised): 9 s on 4 vCPUs (AMD EPYC).", "PBEsol single point (16 atoms, 324 k-points, spin-polarised): 18 s on 16 vCPUs (AMD EPYC).", "PBEsol relaxation (16 atoms, 128 k-points, spin-polarised, 7 steps): 17 s on 16 vCPUs (AMD EPYC).", "PBEsol DFPT electron–phonon coupling with its ground state and Boltzmann resistivity (16 atoms, 243 k-points, 9-point q-mesh, 4,608-point fine k- and q-mesh, spin-polarised): 46 min on 60 vCPUs (AMD EPYC).", "Together these used 46 vCPU-hours."]}}